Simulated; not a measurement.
{"formula": "C12H11N5O", "space_group": "P2_1", "property": "orbital make-up of the electronic states", "method": {"name": "r²SCAN+rVV10, with Löwdin's projections of the states", "program": "our DFT code", "known_error": "In our tests on 61 crystals, our DFT code and VASP agreed within 0.05 eV on a centre and 1 point on a share nine times in ten, but another choice of orbitals often changes a share by 10 to 60% of itself, and typically moves a centre by 0.1 eV, or by 0.3 for an early metal's d and 0.7 for a metal's p."}, "notes": ["Our DFT code projects the states on free atoms' orbitals, made orthogonal by Löwdin's method, and our own script averages over energy, so counts and shares are approximate.", "A shell's centre is the mean energy of the middle 80% of its filled states, over all its element's atoms, and its marks are the means around their 10% and 90% points. Its count includes its share of the bonds, so a formally empty shell has one too.", "What a shell has below the lowest energy that is counted, as in the 2s bands of N, O and F, is left out, so its count can be short.", "Energies are from the valence-band top, and states are counted down to −12 eV. A shell may have gaps between its marks, so its centre is a mean and needn't be a level. Weight in a distant band can pull a mark far out, and the centre too.", "The shares of the highest filled and the lowest empty state are means over any states that are degenerate with them. Those within 0.3 eV can differ, since a flatter band nearby can outweigh that state.", "The rest of the states lies in shells that aren't named, such as most elements' outer s, or in no orbital, as between the atoms.", "The remaining notes are on the crystal's structure and ground state.", "In a crystal of molecules, the gap in r²SCAN+rVV10 was typically 35 to 45% narrower than by G₀W₀ in our tests."], "structure": {"cell": {"a": 8.333, "b": 6.602, "c": 10.026, "beta": 91.38}, "sites": [["C", "2a", 0.0141, 0, 0.3076], ["C", "2a", 0.0614, 0.8046, 0.3444], ["C", "2a", 0.1054, 0.1653, 0.3512], ["C", "2a", 0.132, 0.5297, 0.7786], ["C", "2a", 0.1733, 0.0317, 0.0102], ["C", "2a", 0.1987, 0.7745, 0.4228], ["C", "2a", 0.243, 0.1354, 0.4298], ["C", "2a", 0.2899, 0.94, 0.4654], ["C", "2a", 0.317, 0.0163, 0.0874], ["C", "2a", 0.3731, 0.8256, 0.1249], ["C", "2a", 0.4748, 0.3149, 0.7993], ["C", "2a", 0.4767, 0.6845, 0.8098], ["H", "2a", -0.0087, 0.6761, 0.3089], ["H", "2a", 0.0694, 0.3171, 0.3215], ["H", "2a", 0.1423, 0.414, 0.8564], ["H", "2a", 0.1349, 0.6803, 0.8237], ["H", "2a", 0.182, 0.6446, 0.0694], ["H", "2a", 0.2352, 0.6226, 0.4508], ["H", "2a", 0.3139, 0.2644, 0.4632], ["H", "2a", 0.3096, 0.1704, 0.7079], ["H", "2a", 0.3503, 0.5175, 0.1271], ["H", "2a", 0.3975, 0.9172, 0.5267], ["H", "2a", 0.4135, 0.821, 0.7787], ["O", "2a", 0.2724, 0.5098, 0.6935], ["N", "2a", 0.0557, 0.0405, 0.9461], ["N", "2a", 0.2996, 0.6503, 0.0972], ["N", "2a", 0.3911, 0.1963, 0.1211], ["N", "2a", 0.4105, 0.5044, 0.7725], ["N", "2a", 0.4133, 0.1457, 0.7613]], "relaxed_in": "r²SCAN+rVV10", "starting_structure": "a measured one from the Crystallography Open Database"}, "values": {"filled_shells": {"C 2p": {"electrons_per_atom": 2.6, "centre_eV": -5.39, "lower_mark_eV": -9.6, "upper_mark_eV": -1.6}, "H 1s": {"electrons_per_atom": 0.6, "centre_eV": -6.45, "lower_mark_eV": -9.8, "upper_mark_eV": -3.3}, "O 2p": {"electrons_per_atom": 4.0, "centre_eV": -5.09, "lower_mark_eV": -9.5, "upper_mark_eV": -2.2}, "N 2p": {"electrons_per_atom": 3.5, "centre_eV": -4.62, "lower_mark_eV": -9.1, "upper_mark_eV": -1.2}}, "shares_within_0.3_eV_of_the_valence_band_top_percent": {"N 2p": 60, "C 2p": 37, "O 2p": 1, "the rest": 2}, "shares_within_0.3_eV_of_the_conduction_band_bottom_percent": {"C 2p": 52, "N 2p": 42, "H 1s": 1, "the rest": 5}, "shares_of_the_highest_filled_state_percent": {"N 2p": 60, "C 2p": 37, "O 2p": 1, "the rest": 2}, "shares_of_the_lowest_empty_state_percent": {"C 2p": 51, "N 2p": 43, "the rest": 5}}, "ground_state": {"method": "r²SCAN+rVV10", "program": "our DFT code", "energy_above_hull_meV_per_atom": 294, "magnetic_order": "none"}, "notes_on_the_results": {"notes": ["The remaining notes are on the crystal's structure and ground state.", "Its volume ends 6% smaller than in the measured structure from which it began. The calculation leaves out thermal and zero-point expansion."]}, "run_times": {"this_property": ["Our DFT code, r²SCAN+rVV10 single point with density of states (58 atoms, 36 k-points, 378-point k-mesh for the density of states): 3.9 min on 16 vCPUs (Intel Xeon)."]}}